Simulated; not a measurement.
{"material": "Pt₃In on InAlAs₂(001)", "family": "metallic compounds on III–V and II–VI semiconductors", "design": {"semiconductor": "InAlAs2", "face": "(001)", "contact": "Pt3In"}, "name": "Pt₃In on InAlAs₂(001)", "semiconductor": "InAlAs2", "semiconductor_face": "(001)", "contact": "Pt3In", "contact_structure": "relaxed from COD 9009698", "contact_space_group": "Pm-3m", "spin": "none, so any magnetic order is left out", "terminating_element": null, "segregated_element": null, "method": "Periodic cells of alternating semiconductor and contact, each with two interfaces and its own orientation of the contact, which takes the strain. The learned potential PET-MAD chose each cell's endings and arrangement. Our DFT code then relaxed all but the semiconductor's middle in r²SCAN (PAW, 480 eV). A barrier joins r²SCAN's Fermi level to the bulk's HSE06 band edges through the electrostatic potential in that middle, with spin–orbit coupling in the valence edge. It and the interface energy are means of the cell's two interfaces. The interface energy is against the bulk semiconductor and the strained contact, whose strain energy is the learned potential's, at the chemical potentials given, which are in the middle of any range that is left free, and against the pure element for any added atoms. That with no reservoir has each cell at the potentials that favour it least, of those that the two crystals allow with the difference between the two mixed elements held as given. A relaxation has settled once its forces are under 0.12 eV/Å and the next step promises under 0.03 eV, or once they are under 0.35 eV/Å and two steps have gained under 0.03 eV.", "check_against_measurements": {"summary": "This method failed its comparison with measurements on such contacts. Against 47 published barriers of cleanly laid contacts on III–V crystals, nearly all pure metals and two on an antimony-covered face, it was 0.30 eV off (root mean square), and 0.19 eV too low on average. The difference between two contacts on one crystal was 0.22 eV off, which is worse than the 0.17 eV of predicting none, though the difference between two semiconductors under one metal did beat that. These compounds, the ordered alloys and interface energies are unchecked. So these values are this method's, and aren't known to be a real contact's.", "properties": {}}, "notes": ["arsenic's chemical potential is against its layers as r²SCAN relaxed them, which lie much further apart than in grey arsenic", "every interface is clean and at 0 K; the search lets the outer 3 to 4 Å of each crystal mix, which for a reactive metal can take up most or all of the contact, as that may be only 11 Å thick", "the search is short and can miss the lowest arrangement, and the barriers have no image lowering or band bending", "the k-mesh is shifted to leave out the zone's centre, so states at a band's very edge aren't sampled; a negative barrier means that the Fermi level lies in the band, and its size is rough", "VASP supplied the band edges' small steps from the k-mesh to the true extrema, and the spin–orbit shift", "the two mixed elements' chemical potentials differ as the energies of formation of InAs and AlAs do, or as nearly as the contact allows", "InAlAs₂ is an ordered crystal, which stands for the alloy with equal parts"], "caution": "Some of these results are doubtful; see the notes after them.", "electron_barrier_eV": 0.69, "hole_barrier_eV": 0.67, "hse06_band_gap_eV": 1.36, "interface_energy_J_per_m2": 0.28, "interface_energy_with_no_reservoir_J_per_m2": 0.46, "values_are": "means over the cells", "cells_without_a_result": 0, "barrier_standard_error_eV": 0.08, "barrier_standard_error_is": "from the 0.14 eV by which such a contact's cells usually scatter", "chemical_potentials_against_the_elements_eV": {"In": -0.37, "Al": -0.85, "As": -0.37, "Pt": -0.45}, "cells": [{"contact_face": "(110)", "contact_strains_percent": [3.5, -2.4], "area_angstrom2": 69.1, "formula": "Al20As32In30Pt40", "electron_barrier_eV": 0.79, "hole_barrier_eV": 0.57, "interface_energy_J_per_m2": 0.31, "rough_electron_barriers_at_the_semiconductors_upper_and_lower_faces_from_the_field_in_its_middle_eV": [0.9, 0.68], "k_mesh": [4, 2, 1], "largest_force_eV_per_angstrom": 0.035, "relaxation_settled": true, "thickest_mixed_layer_angstrom": 2.5, "contact_atoms": 54, "contact_atoms_over_3.6_angstrom_from_the_semiconductors": 27, "structure_from_the_learned_potential": {"lattice_angstrom": [[4.156, 4.156, 0.0], [-8.311, 8.311, 0.0], [1.606, -4.693, 37.469]], "species": ["In", "Pt", "Pt", "Pt", "In", "In", "Pt", "Pt", "Pt", "Pt", "Pt", "Pt", "In", "In", "Al", "In", "Al", "Al", "Al", "Pt", "Pt", "Pt", "As", "Pt", "As", "As", "As", "In", "In", "In", "In", "As", "As", "As", "As", "Al", "Al", "Al", "Al", "As", "As", "As", "As", "In", "In", "In", "In", "As", "As", "As", "As", "Al", "Al", "Al", "Al", "As", "As", "As", "As", "In", "In", "In", "In", "As", "As", "As", "As", "Al", "Al", "Al", "Al", "As", "As", "As", "As", "In", "In", "In", "In", "As", "As", "As", "As", "Pt", "Pt", "Al", "Al", "Al", "Pt", "In", "In", "Al", "Pt", "Pt", "Pt", "Pt", "Pt", "Pt", "In", "In", "In", "Pt", "Pt", "Pt", "Pt", "Pt", "Pt", "Pt", "Pt", "Pt", "In", "In", "In", "Pt", "Pt", "Pt", "Pt", "Pt", "Pt", "Pt", "Pt", "Pt"], "cartesian_positions_angstrom": [[0.68, 3.836, -17.47], [-6.962, 7.336, -17.356], [-1.436, 1.726, -17.34], [-4.124, 4.469, -17.338], [-2.046, 6.577, -17.235], [-4.878, 9.401, -17.237], [-4.49, 6.926, -15.952], [-2.386, 9.073, -15.921], [3.031, 3.535, -15.821], [-1.664, 4.076, -15.812], [0.96, 1.519, -15.772], [0.319, 6.123, -15.706], [-6.843, 7.302, -14.63], [-4.183, 4.513, -14.593], [0.67, 3.78, -14.544], [-1.509, 1.757, -14.367], [-3.575, 8.201, -14.001], [-5.496, 10.396, -13.824], [-1.324, 5.586, -13.805], [0.592, 1.89, -12.68], [-3.239, 6.32, -12.436], [-5.495, 8.375, -12.396], [-3.785, 11.857, -12.159], [2.144, 4.248, -12.158], [-3.802, 3.953, -12.018], [-0.292, 4.208, -11.952], [-2.045, 8.413, -11.687], [-1.962, 2.14, -10.458], [-6.176, 10.345, -10.348], [-6.17, 6.582, -10.255], [-2.087, 6.328, -9.96], [-4.135, 10.389, -8.644], [0.036, 2.076, -8.666], [0.137, 6.219, -8.629], [-4.219, 6.232, -8.495], [-0.0, 8.264, -7.226], [-4.166, 8.349, -7.223], [-0.026, 0.013, -7.296], [0.035, 4.13, -7.285], [-2.081, 8.306, -5.893], [-6.263, 8.317, -5.912], [2.084, 4.155, -5.903], [-2.051, 4.158, -5.92], [-2.078, 6.233, -4.298], [-6.233, 6.233, -4.298], [2.078, 2.078, -4.298], [2.078, 6.233, -4.298], [0.0, 6.233, -2.695], [-4.156, 6.233, -2.695], [-4.156, 10.389, -2.695], [0.0, 2.078, -2.695], [0.0, 8.311, -1.348], [-4.156, 8.311, -1.348], [0.0, 0.0, -1.348], [0.0, 4.156, -1.348], [-2.078, 8.311, 0.0], [-6.233, 8.311, 0.0], [2.078, 4.156, 0.0], [-2.078, 4.156, 0.0], [-2.078, 6.233, 1.603], [-6.233, 6.233, 1.603], [2.078, 2.078, 1.603], [2.078, 6.233, 1.603], [0.0, 6.233, 3.206], [-4.156, 6.233, 3.206], [-4.156, 10.389, 3.206], [0.0, 2.078, 3.206], [0.0, 8.311, 4.554], [-4.156, 8.311, 4.554], [0.0, 0.0, 4.554], [0.0, 4.156, 4.554], [-2.07, 8.309, 5.873], [-6.238, 8.377, 5.928], [2.073, 4.156, 5.893], [-2.08, 4.135, 5.912], [-2.238, 10.389, 7.455], [-1.876, 6.246, 7.482], [2.05, 6.216, 7.548], [2.115, 2.162, 7.619], [-4.156, 6.47, 8.842], [0.0, 1.698, 9.106], [0.022, 5.754, 9.232], [-4.116, 10.405, 9.323], [-4.028, 4.074, 9.613], [-4.84, 8.227, 10.494], [-7.318, 8.29, 10.734], [-2.204, 3.646, 11.075], [-4.664, 5.85, 11.236], [-0.471, 1.992, 11.496], [1.544, 4.039, 11.62], [-1.158, 6.823, 11.653], [-3.724, 9.722, 12.029], [-6.212, 9.754, 12.683], [-4.318, 11.944, 12.923], [-3.568, 7.16, 12.994], [-0.847, 4.458, 12.989], [1.27, 6.414, 13.071], [-1.604, 9.116, 13.135], [-6.038, 7.48, 14.367], [-3.245, 4.706, 14.429], [-0.412, 1.926, 14.386], [1.594, 3.915, 14.431], [-1.138, 6.742, 14.514], [-4.007, 9.56, 14.514], [-1.517, 9.177, 15.923], [-4.307, 11.988, 15.856], [1.283, 6.384, 15.891], [-3.605, 7.09, 15.869], [-6.399, 9.864, 15.866], [-0.836, 4.289, 15.882], [-3.948, 9.532, 17.32], [1.581, 3.985, 17.292], [-1.158, 6.735, 17.302], [-6.029, 7.451, 17.239], [-0.487, 1.901, 17.312], [-3.248, 4.661, 17.31], [-3.589, 7.083, 18.694], [-6.396, 9.87, 18.711], [-0.842, 4.306, 18.723], [-1.514, 9.183, 18.75], [-4.301, 11.954, 18.71], [1.27, 6.408, 18.718]]}, "structure_relaxed_in_r2scan": {"lattice_angstrom": [[4.156, 4.156, 0.0], [-8.311, 8.311, 0.0], [1.591, -4.673, 37.449]], "species": ["In", "Pt", "Pt", "Pt", "In", "In", "Pt", "Pt", "Pt", "Pt", "Pt", "Pt", "In", "In", "Al", "In", "Al", "Al", "Al", "Pt", "Pt", "Pt", "As", "Pt", "As", "As", "As", "In", "In", "In", "In", "As", "As", "As", "As", "Al", "Al", "Al", "Al", "As", "As", "As", "As", "In", "In", "In", "In", "As", "As", "As", "As", "Al", "Al", "Al", "Al", "As", "As", "As", "As", "In", "In", "In", "In", "As", "As", "As", "As", "Al", "Al", "Al", "Al", "As", "As", "As", "As", "In", "In", "In", "In", "As", "As", "As", "As", "Pt", "Pt", "Al", "Al", "Al", "Pt", "In", "In", "Al", "Pt", "Pt", "Pt", "Pt", "Pt", "Pt", "In", "In", "In", "Pt", "Pt", "Pt", "Pt", "Pt", "Pt", "Pt", "Pt", "Pt", "In", "In", "In", "Pt", "Pt", "Pt", "Pt", "Pt", "Pt", "Pt", "Pt", "Pt"], "cartesian_positions_angstrom": [[0.672, 3.827, -17.464], [-6.974, 7.307, -17.346], [-1.434, 1.712, -17.339], [-4.132, 4.472, -17.343], [-2.053, 6.574, -17.223], [-4.871, 9.366, -17.215], [-4.452, 6.936, -15.87], [-2.379, 9.059, -15.867], [3.018, 3.511, -15.79], [-1.659, 4.071, -15.789], [0.973, 1.498, -15.754], [0.318, 6.124, -15.673], [-6.819, 7.3, -14.614], [-4.159, 4.51, -14.582], [0.631, 3.763, -14.562], [-1.504, 1.707, -14.375], [-3.558, 8.252, -13.92], [-5.465, 10.445, -13.762], [-1.3, 5.578, -13.802], [0.583, 1.934, -12.715], [-3.218, 6.285, -12.451], [-5.498, 8.408, -12.349], [-3.758, 11.904, -12.159], [2.188, 4.22, -12.054], [-3.77, 3.945, -11.978], [-0.23, 4.222, -11.921], [-1.999, 8.357, -11.726], [-2.005, 2.168, -10.437], [-6.195, 10.296, -10.341], [-6.104, 6.527, -10.311], [-2.11, 6.299, -9.964], [-4.103, 10.398, -8.692], [0.016, 2.083, -8.667], [0.109, 6.232, -8.613], [-4.226, 6.24, -8.469], [-0.019, 8.268, -7.206], [-4.169, 8.376, -7.231], [-0.03, 0.01, -7.308], [0.024, 4.133, -7.279], [-2.097, 8.311, -5.884], [-6.267, 8.32, -5.918], [2.082, 4.152, -5.909], [-2.062, 4.157, -5.915], [-2.078, 6.233, -4.298], [-6.233, 6.233, -4.298], [2.078, 2.078, -4.298], [2.078, 6.233, -4.298], [0.0, 6.233, -2.695], [-4.156, 6.233, -2.695], [-4.156, 10.389, -2.695], [0.0, 2.078, -2.695], [0.0, 8.311, -1.348], [-4.156, 8.311, -1.348], [0.0, 0.0, -1.348], [0.0, 4.156, -1.348], [-2.078, 8.311, 0.0], [-6.233, 8.311, 0.0], [2.078, 4.156, 0.0], [-2.078, 4.156, 0.0], [-2.078, 6.233, 1.603], [-6.233, 6.233, 1.603], [2.078, 2.078, 1.603], [2.078, 6.233, 1.603], [0.0, 6.233, 3.206], [-4.156, 6.233, 3.206], [-4.156, 10.389, 3.206], [0.0, 2.078, 3.206], [0.0, 8.311, 4.554], [-4.156, 8.311, 4.554], [0.0, 0.0, 4.554], [0.0, 4.156, 4.554], [-2.071, 8.318, 5.862], [-6.232, 8.384, 5.93], [2.078, 4.123, 5.883], [-2.071, 4.137, 5.907], [-2.23, 10.392, 7.447], [-1.873, 6.253, 7.459], [2.108, 6.194, 7.502], [2.111, 2.153, 7.645], [-4.146, 6.442, 8.839], [0.011, 1.616, 9.116], [0.079, 5.803, 9.16], [-4.105, 10.43, 9.3], [-4.064, 4.084, 9.628], [-4.812, 8.229, 10.479], [-7.284, 8.305, 10.814], [-2.271, 3.615, 11.13], [-4.69, 5.878, 11.259], [-0.485, 2.012, 11.524], [1.528, 4.016, 11.614], [-1.209, 6.814, 11.671], [-3.758, 9.746, 12.058], [-6.22, 9.745, 12.761], [-4.347, 11.949, 12.936], [-3.605, 7.174, 13.02], [-0.889, 4.446, 12.997], [1.222, 6.399, 13.082], [-1.637, 9.117, 13.137], [-6.065, 7.467, 14.369], [-3.279, 4.702, 14.434], [-0.441, 1.926, 14.405], [1.572, 3.943, 14.487], [-1.165, 6.738, 14.536], [-4.018, 9.568, 14.557], [-1.535, 9.186, 15.938], [-4.325, 11.995, 15.872], [1.255, 6.394, 15.921], [-3.631, 7.088, 15.879], [-6.422, 9.862, 15.853], [-0.87, 4.282, 15.889], [-3.969, 9.529, 17.329], [1.558, 3.991, 17.3], [-1.185, 6.738, 17.308], [-6.054, 7.467, 17.234], [-0.51, 1.908, 17.333], [-3.27, 4.657, 17.315], [-3.625, 7.067, 18.715], [-6.422, 9.888, 18.731], [-0.872, 4.32, 18.747], [-1.522, 9.192, 18.77], [-4.313, 11.962, 18.73], [1.251, 6.42, 18.769]]}}, {"contact_face": "(111)", "contact_strains_percent": [3.5, -0.4], "area_angstrom2": 86.3, "formula": "Al26As41In38Pt56", "electron_barrier_eV": 0.72, "hole_barrier_eV": 0.64, "interface_energy_J_per_m2": 0.28, "rough_electron_barriers_at_the_semiconductors_upper_and_lower_faces_from_the_field_in_its_middle_eV": [0.82, 0.61], "k_mesh": [6, 2, 1], "largest_force_eV_per_angstrom": 0.078, "relaxation_settled": true, "thickest_mixed_layer_angstrom": 0.6, "contact_atoms": 74, "contact_atoms_over_3.6_angstrom_from_the_semiconductors": 52, "structure_from_the_learned_potential": {"lattice_angstrom": [[4.156, 4.156, 0.0], [-12.467, 8.311, 0.0], [0.358, -1.21, 39.889]], "species": ["In", "In", "Pt", "Pt", "In", "Pt", "Pt", "Pt", "Pt", "Pt", "Pt", "Pt", "Pt", "Pt", "In", "In", "Pt", "Pt", "Pt", "In", "Pt", "Pt", "Pt", "Pt", "Al", "Al", "Al", "Al", "Al", "Al", "Pt", "As", "As", "As", "As", "As", "In", "In", "In", "In", "In", "As", "As", "As", "As", "As", "Al", "Al", "Al", "Al", "Al", "As", "As", "As", "As", "As", "In", "In", "In", "In", "In", "As", "As", "As", "As", "As", "Al", "Al", "Al", "Al", "Al", "As", "As", "As", "As", "As", "In", "In", "In", "In", "In", "As", "As", "As", "As", "As", "Al", "Al", "Al", "Al", "Al", "As", "As", "As", "As", "As", "In", "In", "In", "In", "In", "As", "As", "As", "As", "As", "Pt", "Al", "Al", "As", "Al", "Al", "Al", "Pt", "Pt", "Pt", "Pt", "Pt", "In", "Pt", "In", "Pt", "In", "Pt", "Pt", "Pt", "Pt", "Pt", "Pt", "Pt", "Pt", "Pt", "Pt", "In", "Pt", "In", "In", "Pt", "Pt", "Pt", "In", "In", "In", "Pt", "Pt", "Pt", "Pt", "Pt", "Pt", "Pt", "Pt", "Pt", "In", "In", "In", "Pt", "Pt", "Pt", "Pt", "Pt", "Pt"], "cartesian_positions_angstrom": [[-5.647, 9.647, -17.881], [-4.211, 4.131, -17.876], [-6.993, 4.8, -17.908], [0.594, 5.515, -17.874], [1.315, 2.712, -17.807], [-7.719, 7.544, -17.876], [-4.937, 6.86, -17.885], [-0.75, 0.648, -17.837], [-8.456, 10.312, -17.838], [-2.177, 6.173, -17.843], [-1.453, 3.431, -17.82], [-10.482, 8.226, -17.79], [-4.4, 8.446, -15.598], [1.814, 4.452, -15.534], [-7.948, 11.824, -15.562], [-6.515, 6.392, -15.594], [-1.636, 7.823, -15.542], [-7.315, 9.101, -15.519], [-0.34, 2.373, -15.492], [-1.008, 5.068, -15.525], [-3.122, 2.936, -15.434], [-9.259, 7.055, -15.38], [-3.759, 5.757, -15.349], [-10.032, 9.767, -15.244], [-5.628, 9.428, -13.783], [-3.262, 7.476, -13.71], [1.344, 3.039, -13.639], [-1.856, 2.034, -13.547], [-4.152, 4.176, -13.5], [-8.62, 8.489, -13.46], [0.339, 0.842, -13.265], [-2.085, 4.098, -12.031], [-1.915, 8.203, -11.847], [-6.577, 8.382, -11.838], [2.5, 4.223, -11.806], [-10.386, 8.362, -11.748], [-6.255, 6.216, -10.314], [-2.021, 6.104, -10.253], [-6.325, 10.406, -10.172], [-2.119, 2.2, -10.192], [-10.291, 10.393, -10.105], [-4.159, 6.215, -8.706], [-8.312, 6.229, -8.67], [0.003, 2.129, -8.623], [-0.009, 6.198, -8.58], [-8.285, 10.423, -8.466], [-8.288, 8.285, -7.235], [-4.182, 4.164, -7.28], [-4.145, 8.298, -7.308], [0.011, 0.067, -7.217], [0.001, 4.149, -7.215], [-10.37, 8.314, -5.898], [-6.246, 4.154, -5.926], [-6.201, 8.299, -5.919], [2.082, 4.165, -5.891], [-2.104, 4.158, -5.916], [-6.233, 10.389, -4.298], [-2.078, 6.233, -4.298], [-6.233, 6.233, -4.298], [-10.389, 10.389, -4.298], [-2.078, 2.078, -4.298], [-8.311, 6.233, -2.695], [0.0, 6.233, -2.695], [-4.156, 6.233, -2.695], [-8.311, 10.389, -2.695], [0.0, 2.078, -2.695], [-8.311, 8.311, -1.348], [-4.156, 4.156, -1.348], [-4.156, 8.311, -1.348], [0.0, 0.0, -1.348], [0.0, 4.156, -1.348], [-10.389, 8.311, 0.0], [-6.233, 4.156, 0.0], [-6.233, 8.311, 0.0], [2.078, 4.156, 0.0], [-2.078, 4.156, 0.0], [-6.233, 10.389, 1.603], [-2.078, 6.233, 1.603], [-6.233, 6.233, 1.603], [-10.389, 10.389, 1.603], [-2.078, 2.078, 1.603], [-8.311, 6.233, 3.206], [0.0, 6.233, 3.206], [-4.156, 6.233, 3.206], [-8.311, 10.389, 3.206], [0.0, 2.078, 3.206], [-8.311, 8.311, 4.554], [-4.156, 4.156, 4.554], [-4.156, 8.311, 4.554], [0.0, 0.0, 4.554], [0.0, 4.156, 4.554], [-10.404, 8.349, 5.855], [-6.237, 4.162, 5.942], [-6.222, 8.309, 5.868], [2.096, 4.134, 5.9], [-2.096, 4.158, 5.979], [1.992, 2.068, 7.505], [-6.079, 10.434, 7.406], [-2.142, 2.009, 7.533], [-6.248, 6.277, 7.537], [-2.257, 6.268, 7.602], [-8.218, 10.015, 8.859], [-0.099, 5.89, 9.092], [-8.32, 6.352, 9.212], [-4.291, 6.518, 9.304], [-0.013, 2.051, 9.194], [-7.443, 8.276, 10.526], [-4.95, 8.565, 10.698], [-0.48, 3.978, 10.816], [-6.006, 5.096, 10.841], [-11.069, 9.797, 11.087], [-7.825, 10.848, 11.018], [-3.89, 3.022, 11.048], [-5.932, 6.872, 12.493], [-2.18, 3.553, 12.638], [-6.467, 9.654, 12.726], [-11.455, 8.2, 12.825], [0.447, 2.828, 12.884], [2.511, 4.875, 12.901], [-3.697, 8.864, 12.809], [-3.026, 6.196, 12.853], [-0.185, 5.518, 12.839], [-8.675, 7.515, 12.862], [-5.083, 4.133, 12.873], [-9.342, 10.328, 12.834], [-1.173, 2.275, 15.18], [-7.406, 6.406, 15.115], [-4.64, 5.766, 15.115], [-10.197, 7.05, 15.143], [-1.863, 5.034, 15.158], [-8.131, 9.155, 15.139], [-8.814, 11.945, 15.199], [-2.526, 7.79, 15.178], [-5.35, 8.463, 15.114], [0.928, 4.366, 15.246], [-3.894, 2.972, 15.185], [-10.89, 9.854, 15.23], [-1.382, 6.625, 17.46], [-0.008, 1.078, 17.496], [-6.942, 8.006, 17.435], [-0.694, 3.862, 17.47], [-7.628, 10.766, 17.454], [-6.24, 5.252, 17.423], [-2.756, 1.796, 17.499], [-9.706, 8.67, 17.464], [-4.164, 7.322, 17.435], [-3.468, 4.568, 17.446], [2.079, 3.159, 17.506], [-9.015, 5.913, 17.444], [-2.28, 3.379, 19.746], [-9.221, 10.29, 19.752], [-3.68, 8.906, 19.713], [2.569, 4.762, 19.783], [-8.535, 7.51, 19.746], [-2.983, 6.146, 19.73], [0.483, 2.668, 19.762], [-6.465, 9.592, 19.743], [-5.053, 4.075, 19.707], [-0.219, 5.454, 19.743], [-11.276, 8.205, 19.768], [-5.761, 6.831, 19.716]]}, "structure_relaxed_in_r2scan": {"lattice_angstrom": [[4.156, 4.156, 0.0], [-12.467, 8.311, 0.0], [0.412, -1.251, 39.872]], "species": ["In", "In", "Pt", "Pt", "In", "Pt", "Pt", "Pt", "Pt", "Pt", "Pt", "Pt", "Pt", "Pt", "In", "In", "Pt", "Pt", "Pt", "In", "Pt", "Pt", "Pt", "Pt", "Al", "Al", "Al", "Al", "Al", "Al", "Pt", "As", "As", "As", "As", "As", "In", "In", "In", "In", "In", "As", "As", "As", "As", "As", "Al", "Al", "Al", "Al", "Al", "As", "As", "As", "As", "As", "In", "In", "In", "In", "In", "As", "As", "As", "As", "As", "Al", "Al", "Al", "Al", "Al", "As", "As", "As", "As", "As", "In", "In", "In", "In", "In", "As", "As", "As", "As", "As", "Al", "Al", "Al", "Al", "Al", "As", "As", "As", "As", "As", "In", "In", "In", "In", "In", "As", "As", "As", "As", "As", "Pt", "Al", "Al", "As", "Al", "Al", "Al", "Pt", "Pt", "Pt", "Pt", "Pt", "In", "Pt", "In", "Pt", "In", "Pt", "Pt", "Pt", "Pt", "Pt", "Pt", "Pt", "Pt", "Pt", "Pt", "In", "Pt", "In", "In", "Pt", "Pt", "Pt", "In", "In", "In", "Pt", "Pt", "Pt", "Pt", "Pt", "Pt", "Pt", "Pt", "Pt", "In", "In", "In", "Pt", "Pt", "Pt", "Pt", "Pt", "Pt"], "cartesian_positions_angstrom": [[-5.666, 9.64, -17.88], [-4.226, 4.134, -17.872], [-7.016, 4.797, -17.902], [0.569, 5.507, -17.896], [1.29, 2.695, -17.824], [-7.744, 7.562, -17.867], [-4.947, 6.864, -17.892], [-0.783, 0.641, -17.86], [-8.495, 10.309, -17.827], [-2.195, 6.193, -17.845], [-1.469, 3.418, -17.83], [-10.501, 8.209, -17.786], [-4.417, 8.443, -15.595], [1.79, 4.428, -15.564], [-7.975, 11.819, -15.56], [-6.514, 6.385, -15.62], [-1.629, 7.821, -15.49], [-7.321, 9.114, -15.492], [-0.336, 2.316, -15.499], [-1.017, 5.04, -15.555], [-3.138, 2.917, -15.454], [-9.278, 7.043, -15.362], [-3.744, 5.744, -15.345], [-10.066, 9.758, -15.221], [-5.634, 9.416, -13.771], [-3.277, 7.475, -13.695], [1.296, 3.086, -13.645], [-1.856, 1.98, -13.595], [-4.071, 4.172, -13.473], [-8.621, 8.473, -13.46], [0.404, 0.843, -13.21], [-1.987, 4.088, -12.009], [-1.878, 8.204, -11.845], [-6.56, 8.386, -11.808], [2.495, 4.23, -11.793], [-10.305, 8.377, -11.693], [-6.26, 6.198, -10.306], [-2.025, 6.105, -10.26], [-6.324, 10.408, -10.16], [-2.133, 2.19, -10.201], [-10.286, 10.44, -10.105], [-4.159, 6.222, -8.695], [-8.314, 6.222, -8.65], [-0.003, 2.126, -8.623], [-0.016, 6.204, -8.578], [-8.283, 10.419, -8.453], [-8.29, 8.279, -7.232], [-4.177, 4.166, -7.283], [-4.144, 8.293, -7.302], [0.013, 0.068, -7.219], [0.003, 4.151, -7.223], [-10.371, 8.314, -5.891], [-6.242, 4.154, -5.918], [-6.203, 8.301, -5.91], [2.083, 4.166, -5.888], [-2.099, 4.159, -5.911], [-6.233, 10.389, -4.298], [-2.078, 6.233, -4.298], [-6.233, 6.233, -4.298], [-10.389, 10.389, -4.298], [-2.078, 2.078, -4.298], [-8.311, 6.233, -2.695], [0.0, 6.233, -2.695], [-4.156, 6.233, -2.695], [-8.311, 10.389, -2.695], [0.0, 2.078, -2.695], [-8.311, 8.311, -1.348], [-4.156, 4.156, -1.348], [-4.156, 8.311, -1.348], [0.0, 0.0, -1.348], [0.0, 4.156, -1.348], [-10.389, 8.311, 0.0], [-6.233, 4.156, 0.0], [-6.233, 8.311, 0.0], [2.078, 4.156, 0.0], [-2.078, 4.156, 0.0], [-6.233, 10.389, 1.603], [-2.078, 6.233, 1.603], [-6.233, 6.233, 1.603], [-10.389, 10.389, 1.603], [-2.078, 2.078, 1.603], [-8.311, 6.233, 3.206], [0.0, 6.233, 3.206], [-4.156, 6.233, 3.206], [-8.311, 10.389, 3.206], [0.0, 2.078, 3.206], [-8.311, 8.311, 4.554], [-4.156, 4.156, 4.554], [-4.156, 8.311, 4.554], [0.0, 0.0, 4.554], [0.0, 4.156, 4.554], [-10.399, 8.356, 5.858], [-6.231, 4.182, 5.924], [-6.22, 8.314, 5.867], [2.098, 4.146, 5.875], [-2.095, 4.163, 5.96], [2.031, 2.098, 7.495], [-6.057, 10.436, 7.414], [-2.138, 2.014, 7.517], [-6.198, 6.286, 7.547], [-2.252, 6.282, 7.575], [-8.197, 10.05, 8.86], [-0.092, 5.901, 9.059], [-8.282, 6.308, 9.193], [-4.252, 6.459, 9.314], [0.013, 2.089, 9.14], [-7.458, 8.282, 10.518], [-4.972, 8.503, 10.69], [-0.484, 3.987, 10.803], [-6.121, 5.101, 10.936], [-11.153, 9.808, 11.098], [-7.838, 10.844, 11.044], [-3.873, 3.021, 11.025], [-5.947, 6.88, 12.564], [-2.196, 3.559, 12.627], [-6.453, 9.656, 12.747], [-11.476, 8.21, 12.843], [0.435, 2.852, 12.892], [2.482, 4.893, 12.942], [-3.711, 8.867, 12.803], [-3.052, 6.194, 12.895], [-0.227, 5.544, 12.812], [-8.682, 7.53, 12.884], [-5.086, 4.114, 12.892], [-9.379, 10.304, 12.818], [-1.179, 2.3, 15.192], [-7.436, 6.414, 15.144], [-4.68, 5.776, 15.119], [-10.205, 7.067, 15.163], [-1.869, 5.044, 15.173], [-8.144, 9.178, 15.144], [-8.821, 11.945, 15.21], [-2.542, 7.8, 15.19], [-5.37, 8.475, 15.152], [0.902, 4.38, 15.256], [-3.9, 2.972, 15.201], [-10.909, 9.868, 15.243], [-1.38, 6.637, 17.465], [-0.015, 1.071, 17.492], [-6.963, 8.002, 17.46], [-0.699, 3.868, 17.472], [-7.624, 10.756, 17.453], [-6.241, 5.251, 17.424], [-2.75, 1.8, 17.506], [-9.707, 8.675, 17.458], [-4.17, 7.32, 17.436], [-3.476, 4.586, 17.439], [2.072, 3.164, 17.496], [-9.016, 5.912, 17.463], [-2.263, 3.372, 19.738], [-9.205, 10.27, 19.733], [-3.649, 8.883, 19.708], [2.584, 4.741, 19.774], [-8.525, 7.487, 19.752], [-2.964, 6.129, 19.723], [0.493, 2.643, 19.739], [-6.449, 9.569, 19.748], [-5.034, 4.066, 19.701], [-0.196, 5.447, 19.732], [-11.262, 8.172, 19.743], [-5.742, 6.811, 19.708]]}}, {"contact_face": "(100)", "contact_strains_percent": [3.5, 3.5], "area_angstrom2": 86.3, "formula": "Al29As40In35Pt55", "electron_barrier_eV": 0.57, "hole_barrier_eV": 0.79, "interface_energy_J_per_m2": 0.25, "rough_electron_barriers_at_the_semiconductors_upper_and_lower_faces_from_the_field_in_its_middle_eV": [0.45, 0.69], "depth_of_the_deepest_atom_whose_bonding_differs_from_the_bulks_angstrom": 4.2, "k_mesh": [4, 4, 1], "largest_force_eV_per_angstrom": 0.066, "relaxation_settled": true, "thickest_mixed_layer_angstrom": 2.5, "contact_atoms": 70, "contact_atoms_over_3.6_angstrom_from_the_semiconductors": 33, "structure_from_the_learned_potential": {"lattice_angstrom": [[4.156, 8.311, 0.0], [-8.311, 4.156, 0.0], [-5.124, -1.094, 38.716]], "species": ["In", "Pt", "Pt", "In", "In", "In", "Pt", "In", "Pt", "Pt", "Pt", "Pt", "Pt", "Pt", "Pt", "Al", "Pt", "As", "Pt", "Al", "Al", "Al", "Pt", "Al", "Al", "Al", "Pt", "Pt", "As", "As", "As", "As", "In", "In", "In", "In", "In", "As", "As", "As", "As", "As", "Al", "Al", "Al", "Al", "Al", "As", "As", "As", "As", "As", "In", "In", "In", "In", "In", "As", "As", "As", "As", "As", "Al", "Al", "Al", "Al", "Al", "As", "As", "As", "As", "As", "In", "In", "In", "In", "In", "As", "As", "As", "As", "As", "Al", "Al", "Al", "Al", "Al", "As", "As", "As", "As", "As", "In", "In", "In", "In", "In", "As", "As", "As", "As", "Pt", "As", "Al", "Al", "Al", "Al", "Al", "Pt", "Al", "Pt", "Pt", "Pt", "Pt", "Pt", "Pt", "Pt", "Pt", "Al", "In", "Pt", "Pt", "Pt", "Pt", "In", "Pt", "In", "In", "In", "Pt", "Pt", "Pt", "Pt", "Pt", "Pt", "Pt", "Pt", "Pt", "Pt", "In", "In", "In", "In", "In", "Pt", "Pt", "Pt", "Pt", "Pt", "Pt", "Pt", "Pt", "Pt", "Pt", "Pt", "Pt", "Pt", "Pt", "Pt"], "cartesian_positions_angstrom": [[1.693, 5.048, -16.83], [-7.017, 6.445, -16.799], [2.2, 8.045, -16.802], [-3.32, 11.682, -16.802], [-1.713, 2.682, -16.739], [-0.998, 8.537, -16.634], [-4.629, 3.061, -16.64], [-4.117, 6.007, -16.638], [-1.413, 5.38, -16.504], [-3.796, 8.855, -16.527], [0.39, 6.826, -15.061], [-0.326, 1.0, -14.976], [-5.901, 4.846, -14.925], [1.007, 9.668, -14.704], [-2.329, 6.974, -14.335], [2.704, 7.204, -14.464], [-5.766, 8.781, -14.29], [-1.083, 10.835, -14.214], [-2.498, 4.155, -14.147], [-0.123, 4.536, -14.223], [-3.243, 9.307, -14.134], [-4.617, 6.528, -13.641], [1.087, 2.46, -13.086], [-1.443, 2.149, -13.038], [0.107, 8.082, -13.002], [-7.602, 4.158, -12.907], [-4.67, 10.505, -12.373], [-5.238, 4.371, -12.236], [-2.098, 8.151, -11.965], [1.331, 4.69, -12.026], [-2.836, 4.064, -11.693], [2.094, 8.286, -11.529], [-2.067, 10.698, -10.653], [-6.207, 6.202, -10.494], [-2.07, 6.147, -10.23], [-2.132, 2.116, -9.91], [2.166, 6.201, -9.855], [-4.212, 6.294, -8.672], [0.137, 2.085, -8.651], [-0.211, 10.379, -8.617], [-3.903, 10.378, -8.605], [-0.054, 6.214, -8.528], [-4.202, 4.187, -7.311], [-4.114, 8.304, -7.259], [0.041, 0.007, -7.269], [0.014, 4.118, -7.218], [-0.031, 8.344, -7.231], [-6.225, 4.166, -5.892], [-6.204, 8.324, -5.908], [2.09, 8.316, -5.939], [-2.108, 4.144, -5.936], [-2.08, 8.299, -5.874], [-2.078, 10.389, -4.298], [-6.233, 6.233, -4.298], [2.078, 6.233, -4.298], [-2.078, 2.078, -4.298], [-2.078, 6.233, -4.298], [-4.156, 2.078, -2.695], [-4.156, 6.233, -2.695], [-4.156, 10.389, -2.695], [0.0, 2.078, -2.695], [0.0, 6.233, -2.695], [-4.156, 4.156, -1.348], [-4.156, 8.311, -1.348], [0.0, 0.0, -1.348], [0.0, 4.156, -1.348], [0.0, 8.311, -1.348], [-6.233, 4.156, 0.0], [-6.233, 8.311, 0.0], [2.078, 8.311, 0.0], [-2.078, 4.156, 0.0], [-2.078, 8.311, 0.0], [-2.078, 10.389, 1.603], [-6.233, 6.233, 1.603], [2.078, 6.233, 1.603], [-2.078, 2.078, 1.603], [-2.078, 6.233, 1.603], [-4.156, 2.078, 3.206], [-4.156, 6.233, 3.206], [-4.156, 10.389, 3.206], [0.0, 2.078, 3.206], [0.0, 6.233, 3.206], [-4.156, 4.156, 4.554], [-4.156, 8.311, 4.554], [0.0, 0.0, 4.554], [0.0, 4.156, 4.554], [0.0, 8.311, 4.554], [-6.219, 4.216, 5.893], [-6.227, 8.332, 5.98], [2.065, 8.135, 5.921], [-2.077, 4.2, 5.844], [-2.088, 8.278, 5.933], [-2.09, 2.023, 7.261], [-2.156, 10.431, 7.434], [-2.029, 6.187, 7.573], [-6.171, 6.251, 7.586], [2.087, 6.14, 7.779], [-4.119, 2.231, 8.847], [-0.118, 2.097, 8.935], [-4.027, 10.677, 9.245], [-4.521, 6.341, 9.796], [-1.985, 5.934, 10.155], [0.518, 6.306, 10.148], [-3.746, 3.98, 10.569], [-0.774, 3.696, 10.622], [-0.486, 0.335, 10.607], [0.331, 9.391, 10.956], [-2.743, 9.583, 11.114], [-5.634, 5.203, 11.682], [-5.24, 9.558, 11.932], [-3.963, 7.488, 11.86], [1.731, 7.669, 11.936], [0.733, 4.839, 12.206], [-1.24, 7.953, 12.262], [-2.422, 2.733, 12.289], [-5.23, 2.644, 12.353], [0.303, 2.062, 12.404], [-3.769, 11.548, 12.507], [-1.912, 5.373, 12.608], [-5.878, 7.33, 14.059], [0.301, 9.378, 14.256], [2.752, 6.045, 14.31], [-2.964, 6.796, 14.338], [-6.354, 4.572, 14.284], [-1.101, 0.707, 14.297], [-0.704, 3.827, 14.3], [-2.637, 9.673, 14.32], [0.003, 6.606, 14.409], [-3.65, 4.013, 14.43], [-1.822, 5.286, 16.35], [-4.327, 8.584, 16.223], [1.525, 7.835, 16.308], [-5.219, 2.751, 16.242], [0.656, 1.996, 16.147], [1.123, 4.804, 16.199], [-1.403, 8.173, 16.305], [-3.888, 11.525, 16.184], [-2.241, 2.404, 16.225], [-4.762, 5.767, 16.237], [-0.124, 6.52, 18.169], [-2.72, 9.855, 18.175], [-0.92, 0.72, 18.13], [-3.552, 4.058, 18.172], [-5.979, 7.333, 18.18], [-0.533, 3.588, 18.132], [-3.112, 6.953, 18.223], [2.733, 6.114, 18.15], [0.237, 9.497, 18.166], [-6.399, 4.474, 18.161], [-1.804, 5.223, 20.045], [-4.376, 8.621, 20.134], [1.52, 7.792, 20.055], [-5.206, 2.826, 20.101], [0.682, 1.941, 20.147], [1.074, 4.822, 20.075], [-1.378, 8.233, 20.045], [-3.953, 11.526, 20.099], [-2.169, 2.351, 20.014], [-4.783, 5.708, 20.218]]}, "structure_relaxed_in_r2scan": {"lattice_angstrom": [[4.156, 8.311, 0.0], [-8.311, 4.156, 0.0], [-5.145, -1.09, 38.658]], "species": ["In", "Pt", "Pt", "In", "In", "In", "Pt", "In", "Pt", "Pt", "Pt", "Pt", "Pt", "Pt", "Pt", "Al", "Pt", "As", "Pt", "Al", "Al", "Al", "Pt", "Al", "Al", "Al", "Pt", "Pt", "As", "As", "As", "As", "In", "In", "In", "In", "In", "As", "As", "As", "As", "As", "Al", "Al", "Al", "Al", "Al", "As", "As", "As", "As", "As", "In", "In", "In", "In", "In", "As", "As", "As", "As", "As", "Al", "Al", "Al", "Al", "Al", "As", "As", "As", "As", "As", "In", "In", "In", "In", "In", "As", "As", "As", "As", "As", "Al", "Al", "Al", "Al", "Al", "As", "As", "As", "As", "As", "In", "In", "In", "In", "In", "As", "As", "As", "As", "Pt", "As", "Al", "Al", "Al", "Al", "Al", "Pt", "Al", "Pt", "Pt", "Pt", "Pt", "Pt", "Pt", "Pt", "Pt", "Al", "In", "Pt", "Pt", "Pt", "Pt", "In", "Pt", "In", "In", "In", "Pt", "Pt", "Pt", "Pt", "Pt", "Pt", "Pt", "Pt", "Pt", "Pt", "In", "In", "In", "In", "In", "Pt", "Pt", "Pt", "Pt", "Pt", "Pt", "Pt", "Pt", "Pt", "Pt", "Pt", "Pt", "Pt", "Pt", "Pt"], "cartesian_positions_angstrom": [[1.695, 5.051, -16.817], [-7.023, 6.438, -16.809], [2.185, 8.035, -16.791], [-3.298, 11.671, -16.786], [-1.685, 2.689, -16.721], [-0.988, 8.528, -16.627], [-4.589, 3.055, -16.625], [-4.103, 6.024, -16.617], [-1.353, 5.421, -16.532], [-3.776, 8.867, -16.488], [0.386, 6.842, -15.0], [-0.337, 0.987, -14.964], [-5.91, 4.831, -14.938], [0.972, 9.655, -14.701], [-2.386, 6.971, -14.386], [2.743, 7.17, -14.5], [-5.772, 8.769, -14.279], [-1.124, 10.824, -14.188], [-2.474, 4.119, -14.232], [-0.126, 4.504, -14.276], [-3.237, 9.317, -14.088], [-4.652, 6.496, -13.632], [1.055, 2.502, -13.071], [-1.455, 2.137, -13.039], [0.239, 8.098, -12.919], [-7.667, 4.205, -12.864], [-4.694, 10.507, -12.369], [-5.301, 4.344, -12.227], [-1.998, 8.108, -12.005], [1.262, 4.763, -12.065], [-2.868, 4.064, -11.747], [2.169, 8.328, -11.418], [-2.114, 10.651, -10.692], [-6.219, 6.149, -10.48], [-2.084, 6.13, -10.277], [-2.151, 2.176, -9.898], [2.169, 6.146, -9.84], [-4.203, 6.288, -8.671], [0.121, 2.11, -8.633], [-0.236, 10.389, -8.625], [-3.901, 10.375, -8.585], [-0.078, 6.207, -8.548], [-4.207, 4.184, -7.307], [-4.108, 8.3, -7.252], [0.024, 0.014, -7.269], [0.011, 4.134, -7.209], [-0.027, 8.341, -7.25], [-6.236, 4.169, -5.885], [-6.202, 8.322, -5.898], [2.081, 8.313, -5.93], [-2.112, 4.147, -5.922], [-2.069, 8.299, -5.869], [-2.078, 10.389, -4.298], [-6.233, 6.233, -4.298], [2.078, 6.233, -4.298], [-2.078, 2.078, -4.298], [-2.078, 6.233, -4.298], [-4.156, 2.078, -2.695], [-4.156, 6.233, -2.695], [-4.156, 10.389, -2.695], [0.0, 2.078, -2.695], [0.0, 6.233, -2.695], [-4.156, 4.156, -1.348], [-4.156, 8.311, -1.348], [0.0, 0.0, -1.348], [0.0, 4.156, -1.348], [0.0, 8.311, -1.348], [-6.233, 4.156, 0.0], [-6.233, 8.311, 0.0], [2.078, 8.311, 0.0], [-2.078, 4.156, 0.0], [-2.078, 8.311, 0.0], [-2.078, 10.389, 1.603], [-6.233, 6.233, 1.603], [2.078, 6.233, 1.603], [-2.078, 2.078, 1.603], [-2.078, 6.233, 1.603], [-4.156, 2.078, 3.206], [-4.156, 6.233, 3.206], [-4.156, 10.389, 3.206], [0.0, 2.078, 3.206], [0.0, 6.233, 3.206], [-4.156, 4.156, 4.554], [-4.156, 8.311, 4.554], [0.0, 0.0, 4.554], [0.0, 4.156, 4.554], [0.0, 8.311, 4.554], [-6.218, 4.231, 5.873], [-6.233, 8.327, 5.978], [2.062, 8.13, 5.93], [-2.074, 4.178, 5.845], [-2.084, 8.279, 5.923], [-2.072, 2.014, 7.294], [-2.126, 10.447, 7.4], [-2.039, 6.18, 7.553], [-6.162, 6.244, 7.591], [2.098, 6.12, 7.799], [-4.122, 2.261, 8.842], [-0.091, 2.078, 8.962], [-3.991, 10.652, 9.183], [-4.485, 6.384, 9.77], [-1.973, 5.94, 10.144], [0.522, 6.242, 10.153], [-3.749, 3.983, 10.588], [-0.782, 3.683, 10.639], [-0.476, 0.256, 10.577], [0.274, 9.411, 10.964], [-2.771, 9.623, 11.114], [-5.604, 5.254, 11.668], [-5.256, 9.584, 12.003], [-4.001, 7.505, 11.867], [1.677, 7.68, 11.904], [0.735, 4.795, 12.225], [-1.309, 7.984, 12.29], [-2.437, 2.715, 12.286], [-5.277, 2.678, 12.39], [0.28, 2.005, 12.404], [-3.805, 11.552, 12.549], [-1.871, 5.364, 12.63], [-5.884, 7.332, 14.084], [0.298, 9.409, 14.245], [2.751, 6.047, 14.362], [-2.976, 6.825, 14.329], [-6.355, 4.594, 14.255], [-1.12, 0.709, 14.324], [-0.691, 3.775, 14.313], [-2.655, 9.685, 14.361], [0.015, 6.62, 14.393], [-3.639, 4.041, 14.424], [-1.806, 5.303, 16.299], [-4.32, 8.577, 16.247], [1.514, 7.833, 16.311], [-5.215, 2.764, 16.227], [0.665, 1.99, 16.144], [1.122, 4.809, 16.195], [-1.387, 8.176, 16.287], [-3.876, 11.534, 16.182], [-2.251, 2.423, 16.227], [-4.758, 5.777, 16.223], [-0.136, 6.518, 18.162], [-2.71, 9.861, 18.156], [-0.926, 0.734, 18.102], [-3.536, 4.064, 18.148], [-5.983, 7.34, 18.161], [-0.53, 3.603, 18.12], [-3.097, 6.937, 18.198], [2.719, 6.128, 18.146], [0.235, 9.499, 18.157], [-6.384, 4.478, 18.132], [-1.81, 5.227, 20.036], [-4.361, 8.63, 20.092], [1.546, 7.798, 20.045], [-5.203, 2.839, 20.062], [0.68, 1.933, 20.099], [1.087, 4.827, 20.057], [-1.389, 8.225, 20.011], [-3.942, 11.537, 20.063], [-2.154, 2.35, 19.997], [-4.786, 5.734, 20.167]]}}], "notes_on_the_results": {"notes": ["in 2 of its 3 cells the two crystals have mixed, so the interface isn't abrupt: the barrier there is that of the mixed layer found, and not of the contact's own crystal and face, and the interface energy includes the heat of that reaction, as far as this thin cell and short search let it go", "the search could add or remove atoms at the chemical potentials given, as if from a reservoir, and the interface energy includes what that gained; had the two crystals been their only source, with pure elements left over or the alloy's proportions shifted, the same cells would give 0.46 J/m², or less if those elements reacted in turn", "along (001) this ordered alloy is a stack of pure planes, and the search tried only three of each face's four endings, so which parent compound's layer meets the contact, and a surplus of up to a plane, may come from that limit or from only a slight preference"]}, "run_times": ["structure search with the learned potential PET-MAD, 5 runs (111 to 161 atoms): 472 to 926 s each on 16 vCPUs (AMD EPYC, Intel Xeon).", "r²SCAN relaxation in our DFT code, 3 runs (122 to 161 atoms): 178 to 210 s each on 16 vCPUs (AMD EPYC).", "r²SCAN single point in our DFT code (122 atoms): 317 s on 16 vCPUs (AMD EPYC).", "r²SCAN single point in our DFT code, 2 runs (159 to 161 atoms): 262 to 266 s each on 60 vCPUs (AMD EPYC, Intel Xeon)."]}